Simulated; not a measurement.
{"formula": "SrFe4Am3O12", "space_group": "Pm", "property": "Bader charges", "method": {"name": "r²SCAN+U (U = 2.5 eV on Fe), with Bader's analysis of the density", "program": "our DFT code", "known_error": "In our tests on over 100 crystals, our DFT code's and VASP's mean charges of an element differed by 0.01 e in the median, and by about 0.3 e at most, in perchlorates, where our DFT code's match a calculation with all the electrons."}, "notes": ["Sites are numbered by element in the order of the structure's list, and are given only where an element's atoms differ by 0.05 e or more.", "A Bader charge is not an oxidation state: in a salt it's usually smaller, and in an alloy it also counts how the atoms share the space.", "Our own script averages the atoms' charges, and gives any maximum of the density on a bond between two like atoms of a non-metal or metalloid to those atoms.", "Electrons between the atoms, as in an electride, count as an atom's unless the density has a maximum there.", "The values leave out spin–orbit coupling.", "The remaining notes are on the crystal's structure and ground state.", "Nearly all the compounds of Am from which the hull is built are copies of like elements' compounds, so a missing competing phase is likelier than usual.", "A partly filled 5f shell has several states in r²SCAN, and a calculation can end in one that is up to 0.1 eV per atom above the lowest, with another gap and another ranking of the magnetic orders. In our tests against measurement, r²SCAN bound trivalent americium too weakly, by about 0.8 eV for each Am atom, and tetravalent by 0.4. So it can make americium divalent where it really isn't.", "The ground state's moments on americium are the spins alone, without the orbital moments that spin–orbit coupling brings. In trivalent americium, the usual kind, the orbital moment cancels the spin, so americium may really have no moment.", "r²SCAN puts the filled 5f levels of americium too high and the empty ones too low, which can close a gap, and then makes its magnetic order unreliable.", "r²SCAN+U can choose the wrong magnetic order, or give one to a crystal that really has none."], "caution": "The crystal's structure or ground state is in some doubt; see the notes after the results.", "structure": {"cell": {"a": 5.463, "b": 7.761, "c": 5.565, "beta": 90.22}, "sites": [["Sr", "1a", 0.0032, 0, -0.0107], ["Fe", "2c", 0.0048, 0.2502, 0.5261], ["Fe", "2c", 0.5116, 0.25, 0.0213], ["Am", "1a", 0.5052, 0, 0.4795], ["Am", "1b", 0.0104, 0.5, 0.0678], ["Am", "1b", 0.5047, 0.5, 0.5623], ["O", "1a", 0.0893, 0, 0.5365], ["O", "1a", 0.458, 0, 0.0546], ["O", "1b", 0.5954, 0.5, -0.0119], ["O", "1b", 0.9301, 0.5, 0.5104], ["O", "2c", 0.2039, 0.2992, 0.8298], ["O", "2c", 0.314, 0.2924, 0.3293], ["O", "2c", 0.6886, 0.2149, 0.7041], ["O", "2c", 0.8136, 0.2343, 0.2203]], "relaxed_in": "r²SCAN+U (U = 2.5 eV on Fe)", "starting_structure": "a guess, made by putting other elements into another crystal's structure, with its cell estimated from like compounds, by learned potentials and a fit to DFT's volumes"}, "values": {"mean_charges_e": {"Sr": 1.61, "Fe": 1.89, "Am": 2.19, "O": -1.31}, "charges_of_unlike_sites_e": {"Am1": 2.15, "Am2": 2.23, "Am3": 2.21}, "mean_basin_volumes_Å3": {"Sr": 15.3, "Fe": 7.3, "Am": 16.3, "O": 11.9}}, "ground_state": {"method": "r²SCAN+U", "program": "our DFT code", "energy_above_hull_meV_per_atom": 31, "magnetic_order": "ferrimagnetic"}, "notes_on_the_results": {"notes": ["The remaining notes are on the crystal's structure and ground state.", "The crystal comes out as a metal with its U, which suits insulators: a U favours moments, and an order of charges or orbitals that would open a gap can be missed."]}, "run_times": {"this_property": ["Our DFT code, r²SCAN+U single point with Bader charges (20 atoms, 378 k-points, spin-polarised): 6.0 min on 16 vCPUs (Intel Xeon)."]}}